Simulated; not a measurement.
{"formula": "RbAg2NbBr8", "space_group": "P-1", "property": "orbital make-up of the electronic states", "method": {"name": "r²SCAN+rVV10, with Löwdin's projections of the states", "program": "our DFT code", "known_error": "In our tests on 61 crystals, our DFT code and VASP agreed within 0.05 eV on a centre and 1 point on a share nine times in ten, but another choice of orbitals often changes a share by 10 to 60% of itself, and typically moves a centre by 0.1 eV, or by 0.3 for an early metal's d and 0.7 for a metal's p."}, "notes": ["Our DFT code projects the states on free atoms' orbitals, made orthogonal by Löwdin's method, and our own script averages over energy, so counts and shares are approximate.", "A shell's centre is the mean energy of the middle 80% of its filled states, over all its element's atoms, and its marks are the means around their 10% and 90% points. Its count includes its share of the bonds, so a formally empty shell has one too.", "Energies are from the valence-band top, and states are counted down to −12 eV, or −17 for Rb 4p, Nb 4d and Br 4p. A shell may have gaps between its marks, so its centre is a mean and needn't be a level. Weight in a distant band can pull a mark far out, and the centre too.", "The shares of the highest filled and the lowest empty state are means over any states that are degenerate with them. Those within 0.3 eV can differ, since a flatter band nearby can outweigh that state.", "The rest of the states lies in shells that aren't named, such as most elements' outer s, or in no orbital, as between the atoms. Most metals' empty p shells aren't projected on, so their neighbours' counts and shares take in part of that weight.", "These states are calculated without spin–orbit coupling, which would split Br 4p and Rb 4p.", "The remaining notes are on the crystal's structure and ground state.", "r²SCAN+rVV10 puts Cu's and Ag's filled d levels too high, so such a compound's gap is typically 1 to 2 eV too narrow, and can close."], "values": {"filled_shells": {"Rb 4p": {"electrons_per_atom": 6.0, "centre_eV": -10.39, "lower_mark_eV": -10.4, "upper_mark_eV": -10.3}, "Ag 4d": {"electrons_per_atom": 9.9, "centre_eV": -2.72, "lower_mark_eV": -3.9, "upper_mark_eV": -1.1}, "Nb 4d": {"electrons_per_atom": 3.6, "centre_eV": null, "lower_mark_eV": null, "upper_mark_eV": -2.1}, "Br 4p": {"electrons_per_atom": 5.4, "centre_eV": -2.88, "lower_mark_eV": -4.7, "upper_mark_eV": -1.1}}, "shares_within_0.3_eV_of_the_valence_band_top_percent": {"Br 4p": 65, "Ag 4d": 27, "Nb 4d": 5, "the rest": 2}, "shares_within_0.3_eV_of_the_conduction_band_bottom_percent": {"Nb 4d": 66, "Br 4p": 26, "Ag 4d": 2, "the rest": 5}, "shares_of_the_highest_filled_state_percent": {"Br 4p": 70, "Ag 4d": 28, "the rest": 2}, "shares_of_the_lowest_empty_state_percent": {"Nb 4d": 72, "Br 4p": 17, "Ag 4d": 1, "the rest": 10}}, "structure": {"cell": {"a": 6.522, "b": 7.063, "c": 8.836, "alpha": 70.86, "beta": 81.33, "gamma": 82.2}, "sites": [["Rb", "1a", 0, 0, 0], ["Ag", "2i", 0.4746, 0.4988, 0.8113], ["Nb", "1g", 0, 0.5, 0.5], ["Br", "2i", 0.0451, 0.513, 0.7806], ["Br", "2i", 0.1568, 0.8292, 0.3773], ["Br", "2i", 0.3539, 0.3048, 0.4865], ["Br", "2i", 0.5018, 0.8046, 0.9228]], "relaxed_in": "r²SCAN+rVV10", "starting_structure": "a calculated one from the Alexandria database"}, "ground_state": {"method": "r²SCAN+rVV10", "program": "our DFT code", "energy_above_hull_meV_per_atom": 75, "magnetic_order": "none"}, "notes_on_the_results": {"notes": ["Part of Nb 4d lies far down, among the s bands, which pull its lower mark down to −10.0 eV, and can pull its centre too, which comes out at −4.30 eV, so neither is given as a value.", "The highest energy at which Rb 4p holds most of the states is −10.29 eV, and the next band begins 5.05 eV above that."]}, "run_times": {"this_property": ["Our DFT code, r²SCAN+rVV10 single point with density of states (12 atoms, 100 k-points, 567-point k-mesh for the density of states): 73 s on 16 vCPUs (Intel Xeon)."]}}